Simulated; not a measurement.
{"what": "the Si 2p and O 1s XPS lines at a defect", "defect": "a vacancy of O", "place": "0.1 Å into the amorphous SiO₂ from interface 1, the upper (001) face of Si under SiO₂", "stack": "Hf₀.₅Zr₀.₅O₂/SiO₂ on Si(001)", "series": ["XPS lines: the vacancy at site 99 in a stack of HfO₂/SiO₂ on Si(001), and in stacks of the same bonding, by the high-κ layer's share of Zr"], "model": "The clean cell has 289 atoms and is 10.9 × 10.9 Å in the plane. It repeats 16 Å of Si, 6 Å of amorphous SiO₂, 10 Å of amorphous Hf₀.₅Zr₀.₅O₂ and 6 Å of amorphous SiO₂, with no vacuum. The cell is a periodic stack of 16 Å of Si(001), at its own r²SCAN lattice in the plane, and 10 Å of amorphous Hf₀.₅Zr₀.₅O₂, of about 7.5 g/cm³, with 6 Å of amorphous SiO₂ between them on each side. The channel's two faces have 24 Si–O and 4 Si–H bonds, and 2 Si–Si between their own atoms. The film has just enough oxygen to close every shell. The learned potentials NEP89 and PET-MAD melted the film and cooled it over about 160 ps, with restraints that kept the faces' chosen bonds, the layers and a small dipole, and kept it from crystallising. It was chosen from several such quenches for a clean gap and a weak field in the channel, in r²SCAN, as HfO₂/SiO₂ on Si(001), whose elements were then changed. r²SCAN made and undid 12 defects in it, to let it settle, and relaxed its atoms and its period. A real interface has many local structures, and this is only one model.", "method": "XPS binding energies by ΔSCF in VASP 6.6.1, with plane waves to 420 eV and PAW potentials, in the screened hybrid HSE06, the meta-GGA r²SCAN and the GGA PBEsol, each self-consistent. A binding energy is the total energy with one core electron taken from one atom, less the ground state's, with the atoms held. The valence electrons relax about the hole. The hole is spherical and has no spin, and the other core electrons are frozen, so there are no multiplets, spin–orbit splittings, satellites or widths. The structures were relaxed beforehand in our DFT code's HSE06. The runs have the one k-point (¼, ¼, ¼). The electron leaves the cell, and the hole's periodic images are removed by this study's own solution of Komsa and Pasquarello's model, with the layers' calculated optical permittivities. That leaves a lone hole at its nearest interface, with the thick layer on each side going on for ever, and with any layer of under 8.5 Å between them as it is. No layer has free carriers. The defect has the lowest form that a search found near its site, from starts that were built by rule or proposed by learned potentials. It's named as it was built, and its bonds show what it became. Only a few of the added and near atoms have a hole. Most near ones were picked for a bond to an added atom or for the largest change of their potential in our DFT code, so they aren't typical. Each charge has the spin that a search for lower electronic states found in our DFT code, and keeps it with the hole. Of the charges that stayed at the defect, those given are up to three that HSE06 has lowest as the Fermi level crosses the gap of Si, with the one at its top, and the neutral one of a bare O vacancy. None under −4 was tried, and those over +4 only for some impurities and added protons. The defect's own images are removed by that model too, with static permittivities, and its cell is lined up with the clean stack at the far atoms. The PAW files are H, Hf_sv_GW, O, Si_GW and Zr_sv. VASP's warning from BRMIX comes once, as a charged cell's run starts from neutral atoms' densities, and is harmless there. Where mixing didn't settle, a run went on by direct minimisation, and any error from FEXCP is that first try's.", "known_errors": "Against measurements, this study's HSE06 values (r²SCAN's at metals) were off on average by 0.32 eV (28.4%) in 55 shifts of atoms at interfaces or defects (with the right sign in 50 of the 51 of 0.3 eV or more), 0.33 eV (12.1%) in 16 shifts between layers (with the right sign in 16 of the 16 of 0.3 eV or more) and 0.42 eV (42% of a typical shift of 1 eV) in 38 lines counted from another element's or from a metal's Fermi level. Our marks are 25% with nine right signs in ten for each of the first two groups, and 0.5 eV for the third. By those, the first misses. Without GeO₂'s values, whose miss led us to change Ge's PAW file, the first group was 0.29 eV (26.6%) off, and the first misses. 49 more measured values have no calculated one. A measured peak's assignment to a bonding is itself often inferred, and some were measured on another shell, as Ga's and Ge's 3d. Of the shifts in the first two groups, Si's 36 were 0.20 eV (10.8%) off; O's 12 were 0.50 eV (32.1%) off. As a test of the frozen core, HSE06's shifts between gas molecules were set against all-electron ΔSCF in PySCF: Si 2p was, on average over 5 shifts, 0.26 eV (12%) too large; O 1s was, on average over 15 shifts, 0.02 eV (1%) off. In r²SCAN, a cell of twice the area moved six shifts in three clean stacks by up to 0.04 eV (4% of a shift of 1 eV), and a 4 × 4 mesh of k-points by up to 0.01. A shift between two layers includes this model's interface dipole. Its error can only be judged from the band offsets, which have the functional's own error too. In our DFT code's HSE06 its barrier for holes from Si into amorphous SiO₂, as a mean over its interfaces, is 0.60 eV (13%) under the median of 4 laboratories' measurements. Over this study's defects the size checks average 0.02, 0.03 and 0.07 eV at charges 0, ±1 and ±2 (about 9, 3 and 6% of the initial-state changes), though far-reaching forms have none. At ±3 and ±4, where few have one, the correction for the defect's images averages 0.4 eV (25%). No higher charge has one, so those are the least sure. ", "notes": ["A hole and its periodic images can pull an empty level under the filled ones, and the lowest state then has electrons in that level, which sudden photoemission need not put there. Where that happened or was likely, or the run didn't settle, the value is instead that of the state which direct minimisation reaches from the ground state's orbitals, with no empty bands, of which VASP warns. That is so in HSE06, r²SCAN and PBEsol for O270 in the clean stack, and in r²SCAN and PBEsol for O196 in the clean stack and O142 in the clean stack."], "conventions": "A shift is positive where the binding energy is higher, and counts from a layer's mean line in the clean stack: Si 2p from that of the Si and O 1s from that of the amorphous SiO₂ between interfaces 1 and 2. A mean line is that of the layer's regular inner atoms, with their mean initial state and the mean screening of up to three of them. A shift's initial-state part is that of the core's Kohn–Sham level in the ground state, and its final-state part is the rest, which comes from how the hole is screened. Each binding energy is calculated as a difference from the same line in a gas, and put on an absolute scale by the measured Si 2p at 107.3 eV in SiH₄ (as given in Ozaki, arXiv:1607.05544, 2016) and O 1s at 539.9 eV in H₂O (as given in Huang, J. Chem. Theory Comput., 20, 7990, 2024). A shift uses no measured value. The valence edge of Si is its bulk's, at the layer's middle in the clean stack, in each functional's own bands, and a crystal's includes spin–orbit coupling. Its distance from this cell's last filled level is our DFT code's, with r²SCAN's for PBEsol. A measurement from the Fermi level is higher by that level's height over the edge. An IAO charge is an atom's charge in our DFT code's intrinsic atomic orbitals, in HSE06, without the hole. Atoms keep their numbers in the clean stack. A depth counts from the plane that divides two layers, which an interface's own atoms can lie on either side of. Interface 1 is the upper (001) face of Si under SiO₂. Interface 2 is the first interface of SiO₂ with Hf₀.₅Zr₀.₅O₂. Interface 3 is the second interface of SiO₂ with Hf₀.₅Zr₀.₅O₂. Interface 4 is the lower (001) face of Si under SiO₂. Added atoms follow the last. A change is an atom's binding energy with the defect, less its own in the clean stack. Places in Å count from the defect's centre, with z across the layers. A size check is what a cell of twice the area, relaxed again, would add to a line's initial-state part, going by the potential at that atom in our DFT code's HSE06. The values don't include it.", "mean_lines_of_the_clean_stack": [{"line": "Si 2p", "layer": "Si", "inner_atoms": 64, "of_which_a_hole_counts_in_the_mean": 1, "shift_eV": "the zero", "Si 2p binding energy from the valence edge of Si, eV": {"HSE06": 99.13, "r²SCAN": 99.28, "PBEsol": 99.59}, "standard_deviation_of_their_initial_state_shifts_in_PBEsol_eV": 0.07, "slope_of_the_layer's_initial_state_shifts_along_z_in_PBEsol_eV_per_nm": 0.03, "part of the line that is screening by the other layers, in the continuum model, eV": 0.02}, {"line": "Si 2p", "layer": "amorphous SiO₂ between interfaces 1 and 2", "inner_atoms": 9, "of_which_a_hole_counts_in_the_mean": 3, "shift_eV": {"HSE06": 3.72, "r²SCAN": 3.81, "PBEsol": 3.43}, "Si 2p binding energy from the valence edge of Si, eV": {"HSE06": 102.85, "r²SCAN": 103.09, "PBEsol": 103.02}, "standard_deviation_of_their_initial_state_shifts_in_PBEsol_eV": 0.22, "slope_of_the_layer's_initial_state_shifts_along_z_in_PBEsol_eV_per_nm": -0.39, "part of the line that is screening by the other layers, in the continuum model, eV": -0.54}, {"line": "O 1s", "layer": "amorphous SiO₂ between interfaces 1 and 2", "inner_atoms": 14, "of_which_a_hole_counts_in_the_mean": 3, "shift_eV": "the zero", "O 1s binding energy from the valence edge of Si, eV": {"HSE06": 531.98, "r²SCAN": 532.29, "PBEsol": 532.45}, "standard_deviation_of_their_initial_state_shifts_in_PBEsol_eV": 0.16, "slope_of_the_layer's_initial_state_shifts_along_z_in_PBEsol_eV_per_nm": -0.39, "part of the line that is screening by the other layers, in the continuum model, eV": -0.53}, {"line": "O 1s", "layer": "amorphous Hf₀.₅Zr₀.₅O₂", "inner_atoms": 27, "of_which_a_hole_counts_in_the_mean": 3, "shift_eV": {"HSE06": -1.46, "r²SCAN": -1.52, "PBEsol": -1.44}, "O 1s binding energy from the valence edge of Si, eV": {"HSE06": 530.52, "r²SCAN": 530.77, "PBEsol": 531.01}, "standard_deviation_of_their_initial_state_shifts_in_PBEsol_eV": 0.22, "slope_of_the_layer's_initial_state_shifts_along_z_in_PBEsol_eV_per_nm": 0.14, "part of the line that is screening by the other layers, in the continuum model, eV": 0.01}, {"line": "Si 2p", "layer": "amorphous SiO₂ between interfaces 3 and 4", "inner_atoms": 8, "of_which_a_hole_counts_in_the_mean": 3, "shift_eV": {"HSE06": 3.92, "r²SCAN": 4.01, "PBEsol": 3.6}, "Si 2p binding energy from the valence edge of Si, eV": {"HSE06": 103.05, "r²SCAN": 103.29, "PBEsol": 103.19}, "standard_deviation_of_their_initial_state_shifts_in_PBEsol_eV": 0.53, "slope_of_the_layer's_initial_state_shifts_along_z_in_PBEsol_eV_per_nm": -0.11, "part of the line that is screening by the other layers, in the continuum model, eV": -0.56}, {"line": "O 1s", "layer": "amorphous SiO₂ between interfaces 3 and 4", "inner_atoms": 16, "of_which_a_hole_counts_in_the_mean": 3, "shift_eV": {"HSE06": 0.0, "r²SCAN": -0.01, "PBEsol": -0.03}, "O 1s binding energy from the valence edge of Si, eV": {"HSE06": 531.97, "r²SCAN": 532.28, "PBEsol": 532.43}, "standard_deviation_of_their_initial_state_shifts_in_PBEsol_eV": 0.32, "slope_of_the_layer's_initial_state_shifts_along_z_in_PBEsol_eV_per_nm": -0.11, "part of the line that is screening by the other layers, in the continuum model, eV": -0.56}], "the_same_atoms_in_the_clean_stack": [{"atom": "Si96", "place": "0.2 Å into the Si from interface 1", "bonds_angstrom": {"O99": 1.627, "O107": 1.651, "Si88": 2.373, "Si87": 2.432}, "iao_charge": 1.08, "Si 2p shift, eV": {"HSE06": 2.01, "r²SCAN": 2.04, "PBEsol": 1.81}, "parts_of_PBEsol's_shift_eV": {"initial_state": 1.19, "final_state": 0.62}}, {"atom": "Si95", "place": "0.4 Å into the Si from interface 1", "bonds_angstrom": {"O106": 1.629, "O99": 1.631, "Si84": 2.342, "Si85": 2.39}, "iao_charge": 1.08, "Si 2p shift, eV": {"HSE06": 1.79, "r²SCAN": 1.83, "PBEsol": 1.63}, "parts_of_PBEsol's_shift_eV": {"initial_state": 0.94, "final_state": 0.69}}, {"atom": "O106", "place": "1.0 Å into the amorphous SiO₂ from interface 1", "bonds_angstrom": {"Si160": 1.607, "Si95": 1.629}, "bond_angles_degrees": [144], "iao_charge": -0.9, "O 1s shift, eV": {"HSE06": -0.54, "r²SCAN": -0.55, "PBEsol": -0.53}, "parts_of_PBEsol's_shift_eV": {"initial_state": -0.08, "final_state": -0.45}}], "with_the_defect": [{"charge": "0", "net_spin_moment_mu_B": 0, "Fermi levels at which our DFT code's HSE06 has it lowest of the charges that stayed at the defect, in eV over the valence edge of Si where that layer comes nearest, in a gap of 1.13 eV": [0.0, 1.13], "place": "0.1 Å into the amorphous SiO₂ from interface 1", "new_bonds_angstrom": {"Si95–Si96": 2.49}, "atoms_with_a_hole": [{"atom": "Si96", "which": "1.3 Å from the defect's centre", "place": "0.3 Å into the Si from interface 1", "bonds_angstrom": {"O107": 1.678, "Si88": 2.386, "Si87": 2.439, "Si95": 2.49}, "iao_charge": 0.56, "Si 2p shift, eV": {"HSE06": 1.36, "r²SCAN": 1.36, "PBEsol": 1.22}, "parts_of_PBEsol's_shift_eV": {"initial_state": 1.0, "final_state": 0.22}, "change_eV": {"HSE06": -0.65, "r²SCAN": -0.69, "PBEsol": -0.6}, "parts_of_PBEsol's_change_eV": {"initial_state": -0.19, "final_state": -0.41}, "size_check_eV": -0.01}, {"atom": "Si95", "which": "1.3 Å from the defect's centre", "place": "0.4 Å into the Si from interface 1", "bonds_angstrom": {"O106": 1.649, "Si84": 2.373, "Si85": 2.405, "Si96": 2.49}, "iao_charge": 0.56, "Si 2p shift, eV": {"HSE06": 1.19, "r²SCAN": 1.19, "PBEsol": 1.07}, "parts_of_PBEsol's_shift_eV": {"initial_state": 0.79, "final_state": 0.28}, "change_eV": {"HSE06": -0.6, "r²SCAN": -0.64, "PBEsol": -0.56}, "parts_of_PBEsol's_change_eV": {"initial_state": -0.15, "final_state": -0.41}, "size_check_eV": 0.0}, {"atom": "O106", "which": "2.2 Å from the defect's centre", "place": "1.1 Å into the amorphous SiO₂ from interface 1", "bonds_angstrom": {"Si160": 1.609, "Si95": 1.649}, "bond_angles_degrees": [148], "iao_charge": -0.9, "O 1s shift, eV": {"HSE06": -0.62, "r²SCAN": -0.62, "PBEsol": -0.61}, "parts_of_PBEsol's_shift_eV": {"initial_state": 0.04, "final_state": -0.65}, "change_eV": {"HSE06": -0.07, "r²SCAN": -0.08, "PBEsol": -0.08}, "parts_of_PBEsol's_change_eV": {"initial_state": 0.12, "final_state": -0.2}, "size_check_eV": 0.0}], "near_atoms_angstrom": {"Si96": [0.92, 0.86, -0.32], "Si95": [-0.96, -0.76, -0.45], "O106": [-1.63, -1.08, 1.03], "O107": [1.56, 1.08, 1.21], "Si85": [-0.03, -2.58, -1.71], "Si87": [-0.11, 2.66, -1.6], "Si88": [2.58, 0.03, -1.83], "Si84": [-2.77, 0.17, -1.68], "Si160": [-1.63, -2.01, 2.34], "Si175": [2.61, 0.7, 2.41], "Si80": [1.27, -1.32, -3.23], "Si79": [-1.42, 1.42, -3.16], "O220": [-0.51, -3.14, 2.11], "O129": [2.99, -0.87, 2.26], "O97": [2.78, -2.69, -0.09], "O169": [-1.07, -1.17, 3.6], "Si94": [1.66, -3.79, -0.58]}, "PBEsol's initial-state changes of the near atoms' lines, with no hole, eV": {"Si96 2p": -0.19, "Si95 2p": -0.15, "O106 1s": 0.12, "O107 1s": 0.11, "Si85 2p": 0.08, "Si87 2p": 0.07, "Si88 2p": 0.08, "Si84 2p": 0.13, "Si160 2p": 0.04, "Si175 2p": 0.08, "Si80 2p": -0.06, "Si79 2p": -0.04, "O220 1s": 0.02, "O129 1s": -0.03, "O97 1s": 0.01, "O169 1s": -0.04, "Si94 2p": -0.01}}], "agreement_of_the_functionals_on_the_changes": {"margin": 0.1, "all methods": {"on_each_atom's_sign": {"agree": 2, "disagree": 0, "too_close_to_tell": 1}, "on_each_pair's_order": {"agree": 2, "disagree": 0, "too_close_to_tell": 1}}, "r²SCAN against HSE06": {"on_each_atom's_sign": {"agree": 2, "disagree": 0, "too_close_to_tell": 1}, "on_each_pair's_order": {"agree": 2, "disagree": 0, "too_close_to_tell": 1}, "mean_difference": -0.03, "mean_absolute_difference_as_percent_of_the_mean_size": 6.8, "mean_absolute_difference_in_changes_between_atoms_as_percent_of_their_mean_size": 5.2}, "PBEsol against HSE06": {"on_each_atom's_sign": {"agree": 2, "disagree": 0, "too_close_to_tell": 1}, "on_each_pair's_order": {"agree": 2, "disagree": 0, "too_close_to_tell": 1}, "mean_difference": 0.0267, "mean_absolute_difference_as_percent_of_the_mean_size": 7.6, "mean_absolute_difference_in_changes_between_atoms_as_percent_of_their_mean_size": 10.3}}, "median minutes for one hole on 32 CPUs, with each functional starting from the last one's orbitals": {"PBEsol": 7.2, "r²SCAN": 8.0, "HSE06": 55.8}, "run_times": ["single points of the ground state in VASP, in PBEsol, then r²SCAN, then HSE06, 2 runs (288 to 289 atoms): 6,807 to 6,890 s each on 32 vCPUs (AMD EPYC).", "single points with a core hole in VASP, in PBEsol, then r²SCAN, then HSE06, 22 runs (288 to 289 atoms): 2,606 to 9,223 s each on 32 vCPUs (AMD EPYC, Intel Xeon).", "single points with a core hole and no empty bands in VASP, from PBEsol's ground state, in PBEsol, then r²SCAN, then HSE06 (289 atoms): 13,271 s on 32 vCPUs (AMD EPYC).", "single points with a core hole and no empty bands in VASP, from PBEsol's ground state, in PBEsol, then r²SCAN, 2 runs (289 atoms): 1,214 to 1,228 s each on 32 vCPUs (AMD EPYC)."]}